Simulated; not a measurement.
{"formula": "PuI2Br", "space_group": "Immm", "property": "magnetic ground state among collinear orders", "method": {"name": "r²SCAN+rVV10", "program": "dft", "known_error": "On compounds of Ce, Yb and the actinides in our tests, it told rightly whether a magnet has a net moment or is an antiferromagnet in 29 of 41, and gave moments to 30 of 43 that have no magnetic order."}, "notes": ["The moments are spins alone, and a site's is that within a sphere whose radius is about 0.4 of its atom's shortest bond.", "The values with spin–orbit coupling rest on a further run, with no atom moved and the spins started along c. All the others leave it out. A small change in an actinide's spin doesn't show that the coupling matters little.", "A partly filled 5f shell has several states in r²SCAN, and a calculation can end in one that is up to 0.1 eV per atom above the lowest, with another gap and another ranking of the magnetic orders.", "The moments on plutonium are the spins alone, without the orbital moment, which opposes the spin and is usually as large or larger. The real moments on plutonium, and their order, may be quite different, or they may vanish. With five 5f electrons plutonium's real moment is about 1 μB at most, and with six it is zero, so a larger spin here doesn't mean a larger real moment.", "r²SCAN puts the filled 5f levels of plutonium too high and the empty ones too low, so the real gap may be much wider than r²SCAN's, as it was by 1.5 to 2 eV in our tests of three dioxides.", "With spin–orbit coupling a gap in r²SCAN+rVV10 is usually too narrow, so it needn't be nearer the real one than the gap without."], "caution": "Some of these results are doubtful; see the notes after them.", "values": {"magnetic_order": "ferromagnetic", "kind_of_order_is_decided_in_this_method": false, "net_moment_μB_per_formula_unit": 5.0, "magnetisation_T": 0.35, "site_moments_μB": {"Pu": 4.83, "I": -0.05, "Br": -0.03}, "with_spin_orbit": {"sizes_of_spin_moments_μB": {"Pu": 4.66}, "net_spin_moment_μB_per_formula_unit": 4.86}, "without_it_on_the_same_k_points": {"sizes_of_spin_moments_μB": {"Pu": 4.83}, "net_spin_moment_μB_per_formula_unit": 5.0}}, "structure": {"cell": {"a": 4.457, "b": 5.747, "c": 12.916}, "sites": [["Pu", "2a", 0, 0, 0], ["I", "4j", 0.5, 0, 0.166], ["Br", "2d", 0.5, 0, 0.5]], "relaxed_in": "r²SCAN+rVV10", "starting_structure": "a calculated one from the Alexandria database"}, "ground_state": {"method": "r²SCAN+rVV10", "program": "dft", "energy_above_hull_meV_per_atom": 44}, "notes_on_the_results": {"notes": ["By their coarse meshes of k-points, the list's energies can be several meV off.", "The crystal's relaxation moved far from the starting structure.", "The crystal's relaxation began in space group C2/m with 4 atoms in the primitive cell, and ended within 0.03 Å of the higher symmetry of space group Immm.", "The magnetic order is undecided, since the lowest states are too close to rank with confidence. One of them has opposed spins and no net moment, and the values are for another. The pairs that Br bridges at over 140° are Pu–Br–Pu at 5.75 Å (180°).", "This is the lowest state found from ten collinear starts. The list's distances and energies, per Pu, are from rougher runs with fewer k-points, on the structure relaxed from parallel spins. With the two compared states relaxed and with the full k-points, the best other state (spins opposed in none of the pairs at 4.46 Å, none at 5.75 Å and all at 7.41 Å) lies 0.5 meV per Pu higher. The gap depends on the order: in r²SCAN+rVV10 and on the same k-points, another state, with opposed spins and no net moment, has a gap that is 0.05 eV wider. In the rougher runs, an opposed order at −0.6 meV per Pu has a gap in r²SCAN+rVV10 that is 0.27 eV wider than parallel spins'. The list leaves out further states, from +40 up."]}}